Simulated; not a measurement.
{"formula": "Cs2CrCl5·4H2O", "space_group": "C2/c", "property": "band gap", "method": {"name": "HSE06, without phonons or spin–orbit coupling", "program": "dft", "known_error": "In our tests on 44 magnetic insulators of 3d metals, HSE06 missed the measured gap, mostly an edge of absorption, by 0.7 eV on average, and was usually too wide."}, "notes": ["The least direct gap is taken within one spin.", "Excitations within a partly filled d shell can absorb light far below this gap.", "Coordinates of k are in the reciprocal axes of the conventional cell.", "The remaining notes are on the crystal's structure and ground state.", "r²SCAN+U can choose the wrong magnetic order, or give one to a crystal that really has none."], "caution": "The crystal's structure or ground state is in some doubt; see the notes after the results.", "values": {"band_gap_eV": 4.67, "gap_type": "indirect, but nearly direct", "valence_top_at": "zone-boundary point k = (0.5, 0.5, 0)", "conduction_bottom_at": "zone-boundary point k = (1, 0, 0)", "least_direct_gap_eV": 4.69, "least_direct_gap_at": "Γ", "sizes_of_the_largest_moments_within_atomic_spheres_μB": {"Cr": 2.49}}, "structure": {"cell": {"a": 19.387, "b": 6.084, "c": 14.067, "beta": 118.74}, "sites": [["Cs", "8f", 0.2019, 0.4889, 0.3276], ["Cr", "4a", 0, 0, 0], ["O", "8f", 0.0643, 0.1521, 0.9423], ["O", "8f", 0.0304, 0.2891, 0.4647], ["H", "8f", 0.0138, 0.3264, 0.389], ["H", "8f", 0.0349, 0.233, 0.874], ["H", "8f", 0.0853, 0.3417, 0.5073], ["H", "8f", 0.1055, 0.2553, 0.9919], ["Cl", "4e", 0, 0.5116, 0.25], ["Cl", "8f", 0.1084, 0.0094, 0.6712], ["Cl", "8f", 0.1909, 0.4909, 0.0697]], "relaxed_in": "r²SCAN+U (U = 1 eV on Cr)", "starting_structure": "a calculated one from the Materials Project"}, "ground_state": {"method": "r²SCAN+U", "program": "dft", "energy_above_hull_meV_per_atom": 0, "band_gap_eV": 3.44, "magnetic_order": "ferromagnetic", "kind_of_order_is_decided_in_this_method": false}, "notes_on_the_results": {"notes": ["Both edges belong to the majority spin.", "The remaining notes are on the crystal's structure and ground state.", "The crystal's relaxation moved far from the starting structure.", "The magnetic order is undecided, since the lowest states are too close to rank with confidence.", "The gap depends on the order: in r²SCAN+U and on the same k-points, another state, with opposed spins and no net moment, has a gap that is 0.08 eV wider."]}, "run_times": {"this_property": ["HSE06 single point with band energies (40 atoms, 12 k-points, bands at 5 k-points, spin-polarised): 55 s on 32 vCPUs (AMD EPYC)."]}}